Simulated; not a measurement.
{"formula": "Sc2MgAu6", "space_group": "C2/m", "property": "Mössbauer parameters", "of": {"nucleus": "197Au"}, "method": {"name": "r²SCAN", "program": "dft", "known_error": "Those of linear gold(I) were 11 to 38% too small, and those of square-planar gold(III) up to 1.9 mm/s off, most of all where the measured one is near zero."}, "notes": ["Spin–orbit coupling is left out, which can move the gradients at and beside Au. In our tests it moved some heavy elements' by next to nothing, and Bi's in Bi₂Se₃ by over half.", "The line was fitted to shifts from −1.47 to +2.45 mm/s, so one outside that range may be further off."], "values": {"sites": {"Au1": {"isomer_shift_mm_per_s": null, "quadrupole_splitting_mm_per_s": -1.54, "Vzz_1e21_V_per_m2": -14.3, "asymmetry": 0.28, "Vzz_axis": "at 75° to its shortest bond (to Mg)"}, "Au2": {"isomer_shift_mm_per_s": null, "quadrupole_splitting_mm_per_s": -1.12, "Vzz_1e21_V_per_m2": -9.99, "asymmetry": 0.58, "Vzz_axis": "at 28° to its shortest bond (to Au)"}}}, "structure": {"cell": {"a": 4.999, "b": 15.069, "c": 5.009, "beta": 119.57}, "sites": [["Sc", "4g", 0, 0.164, 0], ["Mg", "2c", 0, 0, 0.5], ["Au", "4i", 0.3266, 0, 0.1739], ["Au", "8j", 0.1669, 0.3322, 0.3291]], "relaxed_in": "r²SCAN", "starting_structure": "a calculated one from the Alexandria database"}, "ground_state": {"method": "r²SCAN", "program": "dft", "energy_above_hull_meV_per_atom": 55, "magnetic_order": "none"}, "notes_on_the_results": {"notes": ["The parameters are for atoms at rest. Velocities are for the γ ray of 77.3 keV. The splitting has the sign of eQVzz, for the ground level's tabulated quadrupole moment Q of +547 mb (Stone, IAEA, INDC(NDS)-0833, 2021). A site's number counts its element's sites in the structure's order.", "At Au1 the isomer shift comes out as +3.08 mm/s.", "At Au2 the isomer shift comes out as +3.89 mm/s.", "By Löwdin's projections in the DFT code, Au1's d orbitals hold 9.74 electrons, and dxy + dx²−y² − (dxz + dyz)/2 − dz² is +0.01, with z along the axis of Vzz; Au2's d orbitals hold 9.68 electrons, and dxy + dx²−y² − (dxz + dyz)/2 − dz² is +0.02, with z along the axis of Vzz. These counts move charge from anions to cations, so they compare only between sites with like neighbours, and to about 0.03 electron. A positive imbalance makes Vzz more positive, but uneven p orbitals, which aren't counted, often outweigh it.", "The isomer shift is against a source in Pt, from the density at the nucleus by a straight line that is fitted to the measured shifts of 12 sites. It misses those by nearly a fifth of their range, so the shift isn't given as a value."]}, "run_times": {"this_property": ["r²SCAN single point with electric field gradients (9 atoms, 3,072 k-points): 61 s on 16 vCPUs (Intel Xeon).", "r²SCAN single point with electric field gradients on a coarser k-mesh as a check (9 atoms, 1,404 k-points): 28 s on 16 vCPUs (Intel Xeon).", "r²SCAN single point (9 atoms, 600 k-points): 19 s on 16 vCPUs (AMD EPYC).", "Together these used 29 vCPU-minutes."]}}